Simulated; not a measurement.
{"formula": "AgAlTe2", "space_group": "I-42d", "property": "the gap in a hybrid made for molecules, with unscreened exchange at long range", "method": {"name": "a long-range corrected hybrid, starting from the crystal as relaxed in r²SCAN+rVV10", "program": "dft", "settings": {"hybrid": "CAM-B3LYP"}, "run_in": "CAM-B3LYP", "as_run": ["The DFT code calculated the crystal as relaxed in r²SCAN+rVV10, with no atom moved, in CAM-B3LYP, which has 19% exact exchange at short range and 65% at long range, with parameters fitted to molecules."], "in_general": "CAM-B3LYP (Yanai et al., 2004) and LC-ωPBE (Vydrov and Scuseria, 2006) lack a crystal's screening. Spin–orbit coupling and zero-point motion are left out. Allowing for those, in our tests CAM-B3LYP's gaps were 1 to 3 eV too wide in semiconductors and main-group oxides, and LC-ωPBE's 4 to 5, reaching 5 and 7 with partly filled d shells. CAM-B3LYP was within about 1 eV in alkali halides and alkaline-earth fluorides. The DFT code gives the levels and the moments. Our own scripts find the band edges, taking levels between the k-mesh's points from a like hybrid of shorter range.", "caveats": ["Spin–orbit coupling, which is left out, may narrow this gap. In our tests on 257 tellurides, pooled over methods from PBE and r²SCAN to hybrids and G₀W₀, it took 0.2 eV off the gap in the median, and up to 0.6."]}, "notes": ["The DFT code calculated the crystal as relaxed in r²SCAN+rVV10, with no atom moved, in CAM-B3LYP, which has 19% exact exchange at short range and 65% at long range, with parameters fitted to molecules."], "structure": {"cell": {"a": 6.344, "c": 12.019}, "sites": [["Ag", "4a", 0, 0, 0], ["Al", "4b", 0, 0, 0.5], ["Te", "8d", 0.2706, 0.25, 0.125]], "relaxed_in": "r²SCAN+rVV10", "starting_structure": "a measured one from the Crystallography Open Database"}, "values": {"band_gap_by_CAM-B3LYP_in_eV": 4.59}, "notes_on_the_results": {"notes": ["Band gap (CAM-B3LYP): 4.59 eV, direct, at Γ. Spin–orbit coupling, which is left out, may narrow this gap. In our tests on 257 tellurides, pooled over methods from PBE and r²SCAN to hybrids and G₀W₀, it took 0.2 eV off the gap in the median, and up to 0.6. r²SCAN+rVV10's own gap is 1.71 eV, and direct."]}, "run_times": {"this_calculation": ["CAM-B3LYP single point (8 atoms, 75 k-points): 45 s on 16 vCPUs (AMD EPYC).", "The DFT code, double-range-separated hybrid single point with band energies (8 atoms, 75 k-points, bands at 5 k-points): 93 s on 16 vCPUs (Intel Xeon).", "Together these used 37 vCPU-minutes."]}}